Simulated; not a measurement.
{"formula": "ZrTeS4", "space_group": "P2/m", "property": "band gap under pressure", "method": {"name": "r²SCAN+rVV10, from cells of slightly less and more volume with the shape and atoms relaxed, at 0 K", "program": "dft", "known_error": "In our tests of r²SCAN on nine mostly stiff crystals without moments, the gap's dE/d ln V was on average 1.0 eV from the measured one and its dE/dP 7 meV per GPa, though a soft crystal's error per GPa can be many times that."}, "notes": ["Its molecules, chains or layers are only weakly bound to one another, so the modulus, and any slope per GPa, is rough.", "The slopes leave out spin–orbit coupling, which can change them.", "The remaining notes are on the crystal's structure and ground state.", "Without spin–orbit coupling, a narrow gap in r²SCAN+rVV10 of a compound of Sb, Te, Hg or Tl can be too wide as well as too narrow."], "caution": "Some of these results are doubtful; see the notes after them.", "values": {"gap_slope_with_pressure_meV_per_GPa": null, "gap_slope_with_log_volume_eV": null, "least_direct_gap_slope_with_log_volume_eV": null, "hydrostatic_bulk_modulus_GPa": 26.3}, "structure": {"cell": {"a": 6.568, "b": 3.726, "c": 5.851, "beta": 90.52}, "sites": [["Zr", "1a", 0, 0, 0], ["Te", "1e", 0.5, 0.5, 0], ["S", "2m", 0.3241, 0, 0.2517], ["S", "2n", 0.161, 0.5, 0.7549]], "relaxed_in": "r²SCAN+rVV10", "starting_structure": "a calculated one from the Alexandria database"}, "ground_state": {"method": "r²SCAN+rVV10", "program": "dft", "energy_above_hull_meV_per_atom": 104, "band_gap_eV": 1.17, "band_gap_with_spin_orbit_eV": 1.09, "magnetic_order": "none"}, "notes_on_the_results": {"notes": ["With 2% less and more volume (steps of 0.02 in ln V), and the shape and atoms relaxed, the pressure changes by +0.59 and −0.47 GPa, which is a bulk modulus of 26.3 GPa. Each 1% of volume changes a by 0.10%, b by 0.12% and c by 0.78%, and the angles too.", "The r²SCAN+rVV10 gap changes by −48 meV when squeezed and by +31 meV when stretched. Those make no single slope. The squeezed side alone gives a dE/d ln V of 2.39 eV and the stretched side 1.54, and neither counts as a result.", "The least direct gap changes by −42 meV when squeezed and by +32 meV when stretched. Those make no single slope. The squeezed side alone gives a dE/d ln V of 2.08 eV and the stretched side 1.60, and neither counts as a result."]}, "run_times": {"this_property": ["r²SCAN+rVV10 relaxation in a fixed cell, 7 runs (6 atoms, 280 k-points): from 5 s (1 step) to 13 s (4 steps) on 16 vCPUs (AMD EPYC), summing to 71 s.", "r²SCAN+rVV10 single point with band energies, 3 runs (6 atoms): from 6 s (60 k-points, bands at 68 k-points) to 8 s (72 k-points, bands at 69 k-points) on 4 vCPUs (Intel Xeon), summing to 20 s.", "Together these used 20 vCPU-minutes."]}}